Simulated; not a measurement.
{"material": "amorphous SiO₂/largely crystalline HfO₂ with an oxide layer of 50% Li and 50% Nb", "family": "dipole layers between amorphous silica and largely crystalline hafnia", "design": {"dopant": "Li", "codopant": "Nb", "share": 50}, "added_cations_1e14_per_cm2": {"Li": 3.63, "Nb": 3.63}, "method": "Learned potentials made this structure. NEP89 quenched the two films, and PET-MAD relaxed them, and then, with every mass set to 25 u, melted the middle of the stack at 5000 K, held it at 3200 K for 4.5 ps, cooled it to 1400 K in 9 ps and then to 100 K, and relaxed it. r²SCAN at 500 eV (PAW, Γ point, dipole correction) then relaxed it for up to 12 steps, towards 0.12 eV/Å. Atoms tagged 0 stayed where the potentials put them, and those tagged 2 moved as one body. The undoped stacks' and crystalline oxides' values were calculated beforehand in the DFT code, with the same PAW files. A threshold shift is the vacuum step of a blank, which is the same stack with a layer of HfO₂, less this stack's.", "check_against_measurements": "This method missed its check: for six elements, differences between mean shifts were 0.32 V off, where 0.25 was allowed and predicting no change gives 0.44. That supports a large change's direction, and not its size. The other quantities are unchecked. No measured shift was compared for Li. No measured shift was compared for Nb.", "limits": "There is no silicon channel, gate metal or fixed charge, and the layer was put at the interface by hand. The potentials have no explicit long-range electrostatics. PET-MAD's energies favour large dipoles more than r²SCAN's do, so it probably exaggerates differences between layers. The slab's free faces can set its gap. The melt's height is fixed by an assumed volume for each oxide, which the added thickness mostly repeats.", "note": "This is one small glass. Its step scatters from glass to glass by 0.6 to 1.2 V, depending on the layer, so only the mean of many is a prediction. A state's shares are as the DFT code divides it among the atoms, and another division would give other shares.", "zero_of_the_shifts": "The blank only adds HfO₂ to HfO₂, which should shift nothing, yet its vacuum step lies 0.26 ± 0.05 V from that of the stack with no layer, for an unknown cause. So the zero of these shifts is unsure by about that much, and those from the blank were mostly more negative than the measured ones.", "threshold_shift_of_all_cells_V": {"mean": -0.575, "standard_error": 0.079, "cells": 125, "mean_from_the_stack_with_no_layer": -0.315}, "r2SCAN": {"vacuum_step_hafnia_less_silica_eV": -1.94, "slab_gap_eV": 2.293, "highest_filled_state_shares": {"O": 0.94, "Si": 0.04, "Hf": 0.0, "Li": 0.02, "Nb": 0.0}, "lowest_empty_state_shares": {"O": 0.32, "Si": 0.01, "Hf": 0.03, "Li": 0.0, "Nb": 0.65}, "threshold_shift_V": 0.26, "largest_force_left_eV_per_angstrom": 0.432, "dopants": {"Li": {"effective_coordination_number": 3.17, "oxygen_bond_angstrom": 1.96, "share_of_its_oxygens_on_Si": 0.29, "share_of_its_oxygens_on_Hf": 0.79}, "Nb": {"effective_coordination_number": 4.9, "oxygen_bond_angstrom": 1.943, "share_of_its_oxygens_on_Si": 0.42, "share_of_its_oxygens_on_Hf": 0.68}}, "Si_O_Si_bridges": 40, "oxygens_on_one_Si": 16, "O_O_bonds": 0}, "structure_from_the_learned_potentials": {"cell_angstrom": [10.5, 10.5, 29.0], "elements": "O O Si O O Si O Si Si O O O Si O O O O O O O O O O Si O O O O O Si Si O Si Si O O O O Si O O O O Si Si O Si Si Si O O Si Si O Si O O O Si O O O Si O Si O O Si O O O Si O O Hf O O O Hf O Hf O O O O O O Hf O O Hf O O O O O Hf O Hf O Hf O Hf O Hf Hf O Hf Hf Hf O Hf O O Hf O O Hf O Hf O Hf O O O O O O O O Hf Hf O Hf O O O O Hf O Hf O O O O O O Li Nb O O O Nb Li O Li O Nb O O Li O O Nb", "tags": "10111001000001111011110001100110010111100010001010000010110100100001101012122121121112211211112112221122221222212121212211221221111211122221121211111111111111111111", "positions_angstrom": [[0.684, 0.182, 12.48], [4.267, 9.809, 8.965], [4.308, 2.009, 11.025], [7.436, 6.63, 13.715], [9.879, 4.116, 10.739], [1.011, 0.326, 6.918], [6.202, 9.382, 7.045], [1.669, 9.404, 12.282], [4.406, 6.244, 7.387], [1.91, 1.123, 5.816], [3.037, 5.492, 7.777], [6.726, 3.792, 5.357], [10.164, 8.204, 6.805], [0.965, 6.229, 10.263], [4.766, 3.364, 10.352], [6.571, 9.253, 13.913], [8.885, 0.266, 13.769], [7.624, 4.59, 7.775], [2.16, 9.336, 10.737], [6.191, 7.322, 15.791], [5.461, 1.005, 11.65], [3.126, 1.198, 10.225], [8.337, 10.475, 8.035], [10.288, 6.881, 9.347], [7.386, 8.302, 9.084], [1.714, 3.857, 9.45], [3.525, 2.404, 12.473], [5.408, 3.419, 7.639], [9.9, 5.67, 8.341], [6.401, 7.785, 13.116], [7.926, 8.383, 10.602], [10.489, 1.35, 7.623], [3.357, 1.663, 6.343], [0.94, 4.63, 10.626], [8.288, 2.269, 6.704], [1.797, 4.411, 11.987], [3.325, 4.891, 16.289], [8.626, 1.64, 16.466], [10.425, 0.632, 13.864], [9.252, 4.658, 5.853], [2.946, 2.609, 7.624], [0.332, 9.541, 6.192], [6.748, 7.748, 11.55], [2.288, 4.052, 7.952], [7.985, 3.82, 6.385], [8.599, 2.178, 9.339], [8.468, 3.314, 10.484], [4.647, 9.438, 7.424], [2.813, 10.288, 9.521], [0.233, 6.815, 6.17], [1.908, 10.267, 8.142], [6.268, 4.406, 8.628], [8.918, 1.454, 7.942], [4.84, 5.424, 6.021], [1.994, 4.694, 15.4], [10.433, 8.205, 8.419], [4.9, 7.304, 13.393], [7.129, 4.243, 10.104], [7.622, 9.087, 7.699], [9.226, 7.385, 10.514], [4.16, 0.255, 6.571], [5.475, 5.844, 8.595], [2.95, 3.833, 12.984], [4.175, 7.852, 7.177], [10.364, 5.351, 6.808], [8.543, 8.26, 6.646], [1.026, 4.237, 6.951], [0.709, 7.221, 14.315], [0.938, 8.036, 12.92], [4.233, 2.712, 5.427], [2.205, 3.456, 14.398], [5.255, 3.833, 6.042], [0.499, 6.532, 17.752], [6.646, 0.76, 23.583], [9.357, 0.887, 18.338], [6.649, 4.259, 23.592], [1.394, 0.758, 23.583], [6.437, 1.963, 14.031], [2.69, 9.5, 23.214], [8.337, 6.55, 17.05], [4.54, 6.218, 15.015], [9.416, 2.508, 21.824], [5.545, 4.059, 19.858], [4.14, 4.84, 13.423], [0.448, 2.236, 17.59], [9.087, 7.76, 23.635], [6.694, 6.006, 21.631], [6.848, 2.584, 15.778], [6.12, 4.754, 15.544], [6.69, 9.509, 21.626], [4.303, 7.862, 18.435], [0.452, 0.828, 19.855], [5.437, 7.831, 19.986], [3.2, 2.246, 18.403], [6.695, 2.516, 21.629], [8.495, 4.012, 15.564], [1.166, 6.03, 19.515], [1.442, 6.004, 21.631], [2.692, 2.503, 23.217], [6.646, 7.761, 23.584], [6.821, 2.321, 19.557], [4.926, 6.04, 17.986], [7.942, 9.506, 23.209], [4.162, 9.502, 21.824], [0.028, 0.757, 22.109], [7.943, 2.506, 23.213], [3.104, 9.844, 18.533], [7.943, 6.006, 23.216], [2.691, 6.001, 23.218], [0.028, 7.756, 22.11], [3.836, 7.754, 23.641], [4.306, 4.175, 18.235], [3.84, 4.252, 23.643], [5.554, 9.273, 17.64], [5.276, 7.754, 22.113], [0.142, 7.775, 20.058], [4.165, 6.004, 21.83], [7.379, 0.791, 12.446], [1.394, 7.753, 23.586], [0.031, 4.257, 22.114], [2.605, 4.544, 19.213], [1.375, 9.313, 19.503], [9.087, 0.754, 23.634], [9.414, 9.508, 21.818], [6.108, 0.633, 16.216], [3.835, 0.748, 23.636], [1.445, 2.513, 21.63], [7.742, 0.388, 19.226], [2.567, 7.542, 19.383], [5.733, 2.664, 17.624], [4.511, 0.707, 17.908], [5.282, 4.256, 22.117], [5.3, 0.871, 19.79], [1.454, 2.719, 19.405], [3.533, 0.4, 16.013], [4.167, 2.506, 21.83], [1.441, 9.504, 21.627], [9.09, 4.255, 23.637], [5.276, 0.754, 22.111], [0.232, 4.23, 19.965], [9.944, 7.854, 16.864], [1.398, 4.256, 23.591], [0.0, 9.531, 17.985], [9.415, 6.006, 21.827], [1.852, 6.058, 14.476], [8.306, 9.224, 16.474], [8.094, 9.878, 11.182], [6.551, 9.533, 19.777], [10.061, 2.902, 15.977], [0.628, 4.457, 16.196], [2.918, 9.64, 13.381], [8.585, 2.73, 18.884], [7.717, 5.908, 15.452], [6.222, 6.042, 19.772], [3.612, 8.012, 15.874], [4.678, 1.29, 13.513], [10.388, 2.253, 14.293], [6.601, 9.312, 15.952], [1.023, 8.245, 15.574], [8.12, 2.485, 11.82], [5.611, 4.584, 11.441], [9.755, 6.769, 14.894], [0.927, 0.122, 15.048], [2.594, 9.565, 15.252]]}, "structure_after_r2SCAN": {"cell_angstrom": [10.5, 10.5, 29.0], "elements": "O O Si O O Si O Si Si O O O Si O O O O O O O O O O Si O O O O O Si Si O Si Si O O O O Si O O O O Si Si O Si Si Si O O Si Si O Si O O O Si O O O Si O Si O O Si O O O Si O O Hf O O O Hf O Hf O O O O O O Hf O O Hf O O O O O Hf O Hf O Hf O Hf O Hf Hf O Hf Hf Hf O Hf O O Hf O O Hf O Hf O Hf O O O O O O O O Hf Hf O Hf O O O O Hf O Hf O O O O O O Li Nb O O O Nb Li O Li O Nb O O Li O O Nb", "tags": "10111001000001111011110001100110010111100010001010000010110100100001101012122121121112211211112112221122221222212121212211221221111211122221121211111111111111111111", "positions_angstrom": [[0.623, 0.09, 12.22], [4.267, 9.809, 8.965], [4.179, 1.918, 11.168], [7.291, 6.607, 13.56], [9.826, 4.102, 10.741], [1.011, 0.326, 6.918], [6.202, 9.382, 7.045], [1.523, 9.258, 12.051], [4.406, 6.244, 7.387], [1.91, 1.123, 5.816], [3.037, 5.492, 7.777], [6.726, 3.792, 5.357], [10.164, 8.204, 6.805], [0.943, 6.194, 10.264], [4.634, 3.271, 10.513], [6.479, 9.29, 13.748], [8.905, 0.103, 13.632], [7.624, 4.59, 7.775], [2.141, 9.171, 10.573], [6.225, 7.431, 15.674], [5.356, 0.922, 11.73], [3.023, 1.098, 10.344], [8.337, 10.475, 8.035], [10.288, 6.881, 9.347], [7.386, 8.302, 9.084], [1.689, 3.836, 9.435], [3.386, 2.304, 12.634], [5.408, 3.419, 7.639], [9.9, 5.67, 8.341], [6.264, 7.786, 13.011], [7.898, 8.367, 10.595], [10.489, 1.35, 7.623], [3.357, 1.663, 6.343], [0.896, 4.59, 10.603], [8.288, 2.269, 6.704], [1.714, 4.326, 11.975], [3.044, 5.03, 16.1], [8.804, 1.58, 15.768], [10.393, 0.665, 13.562], [9.252, 4.658, 5.853], [2.946, 2.609, 7.624], [0.332, 9.541, 6.192], [6.643, 7.757, 11.458], [2.288, 4.052, 7.952], [7.985, 3.82, 6.385], [8.599, 2.178, 9.339], [8.427, 3.285, 10.493], [4.647, 9.438, 7.424], [2.804, 10.246, 9.503], [0.233, 6.815, 6.17], [1.908, 10.267, 8.142], [6.268, 4.406, 8.628], [8.918, 1.454, 7.942], [4.84, 5.424, 6.021], [1.688, 4.903, 15.277], [10.433, 8.205, 8.419], [4.797, 7.26, 13.369], [7.063, 4.193, 10.106], [7.622, 9.087, 7.699], [9.193, 7.356, 10.505], [4.16, 0.255, 6.571], [5.475, 5.844, 8.595], [2.788, 3.759, 13.042], [4.175, 7.852, 7.177], [10.364, 5.351, 6.808], [8.543, 8.26, 6.646], [1.026, 4.237, 6.951], [0.488, 7.312, 13.975], [0.662, 7.934, 12.502], [4.233, 2.712, 5.427], [1.848, 3.513, 14.43], [5.255, 3.833, 6.042], [0.85, 6.849, 17.198], [6.408, 0.872, 23.062], [9.208, 0.888, 17.712], [6.411, 4.371, 23.072], [1.157, 0.869, 23.063], [6.469, 1.948, 14.005], [2.452, 9.612, 22.694], [8.377, 6.538, 16.872], [4.503, 6.209, 15.048], [9.178, 2.619, 21.303], [5.378, 4.205, 19.402], [3.938, 4.765, 13.559], [0.269, 2.28, 17.194], [8.85, 7.871, 23.115], [6.456, 6.118, 21.111], [6.951, 2.683, 15.708], [6.135, 4.802, 15.449], [6.453, 9.621, 21.105], [4.037, 7.947, 17.975], [0.228, 0.935, 19.375], [5.254, 7.901, 19.483], [2.979, 2.324, 17.987], [6.457, 2.628, 21.109], [8.542, 4.062, 15.12], [1.017, 6.128, 19.034], [1.205, 6.115, 21.111], [2.455, 2.615, 22.697], [6.409, 7.872, 23.064], [6.607, 2.392, 19.034], [4.714, 6.148, 17.412], [7.704, 9.618, 22.689], [3.925, 9.614, 21.303], [-0.209, 0.869, 21.589], [7.705, 2.617, 22.693], [2.781, 9.913, 17.725], [7.705, 6.118, 22.696], [2.454, 6.113, 22.698], [-0.21, 7.868, 21.59], [3.598, 7.865, 23.121], [4.078, 4.256, 17.869], [3.603, 4.364, 23.123], [5.34, 9.378, 17.327], [5.039, 7.866, 21.593], [-0.106, 7.866, 19.472], [3.927, 6.116, 21.31], [7.305, 0.733, 12.436], [1.157, 7.865, 23.066], [-0.206, 4.369, 21.593], [2.431, 4.623, 18.914], [1.213, 9.412, 19.017], [8.85, 0.866, 23.114], [9.176, 9.619, 21.298], [6.249, 0.734, 16.224], [3.598, 0.86, 23.116], [1.207, 2.625, 21.11], [7.726, 0.638, 18.935], [2.441, 7.719, 19.18], [5.387, 2.756, 17.211], [4.343, 0.831, 17.404], [5.044, 4.368, 21.597], [5.127, 0.958, 19.302], [1.235, 2.804, 18.938], [3.74, 0.521, 15.393], [3.93, 2.618, 21.31], [1.203, 9.616, 21.107], [8.853, 4.366, 23.117], [5.039, 0.866, 21.591], [-0.026, 4.363, 19.418], [9.883, 7.92, 16.549], [1.16, 4.368, 23.071], [-0.062, 9.684, 17.489], [9.178, 6.118, 21.307], [1.573, 6.145, 14.241], [8.222, 9.346, 16.477], [8.047, 9.861, 11.152], [6.407, 9.672, 19.26], [10.153, 2.914, 15.392], [0.342, 4.602, 16.075], [2.69, 9.397, 13.244], [8.001, 2.867, 17.714], [7.738, 5.895, 15.254], [6.134, 6.195, 19.252], [3.442, 8.051, 15.743], [4.658, 1.334, 13.706], [10.266, 2.317, 13.613], [6.554, 9.386, 15.782], [0.757, 8.504, 15.066], [8.03, 2.432, 11.79], [5.552, 4.483, 11.456], [9.577, 6.85, 14.642], [0.993, 0.49, 14.815], [2.506, 9.67, 15.086]]}, "run_times": ["melt and quench of 2 cells with the learned potential PET-MAD, 64 runs (164 atoms): 2,127 to 5,883 s each on 4 vCPUs (AMD EPYC, Intel Xeon).", "r²SCAN relaxation, 125 runs (164 atoms): 100 to 627 s each on 16 vCPUs (AMD EPYC, Intel Xeon).", "HSE06 single point, 4 runs (164 atoms): 667 to 823 s each on 16 vCPUs (AMD EPYC, Intel Xeon)."]}